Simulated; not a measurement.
{"formula": "La6AgGa2", "space_group": "Immm", "property": "Bader charges", "method": {"name": "r²SCAN, with Bader's analysis of the density", "program": "our DFT code", "known_error": "In our tests on over 100 crystals, our DFT code's and VASP's mean charges of an element differed by 0.01 e in the median, and by about 0.3 e at most, in perchlorates, where our DFT code's match a calculation with all the electrons."}, "notes": ["Sites are numbered by element in the order of the structure's list, and are given only where an element's atoms differ by 0.05 e or more.", "A Bader charge is not an oxidation state: in a salt it's usually smaller, and in an alloy it also counts how the atoms share the space.", "Our own script averages the atoms' charges, and gives any maximum of the density on a bond between two like atoms of a non-metal or metalloid to those atoms.", "Electrons between the atoms, as in an electride, count as an atom's unless the density has a maximum there."], "caution": "The crystal's structure or ground state is in some doubt; see the notes after the results.", "structure": {"cell": {"a": 10.215, "b": 10.331, "c": 10.789}, "sites": [["La", "8l", 0, 0.2971, 0.3296], ["La", "8m", 0.1936, 0, 0.2562], ["La", "8n", 0.1685, 0.2668, 0], ["Ag", "2a", 0, 0, 0], ["Ag", "2c", 0.5, 0.5, 0], ["Ga", "4e", 0.354, 0, 0], ["Ga", "4j", 0.5, 0, 0.3812]], "relaxed_in": "r²SCAN", "starting_structure": "a calculated one from the Alexandria database"}, "values": {"mean_charges_e": {"La": 0.8, "Ag": -1.76, "Ga": -1.51}, "charges_of_unlike_sites_e": {"La1": 0.87, "La2": 0.7, "La3": 0.83, "Ag1": -1.63, "Ag2": -1.9}, "mean_basin_volumes_Å3": {"La": 31.2, "Ag": 38.3, "Ga": 29.7}}, "ground_state": {"method": "r²SCAN", "program": "our DFT code", "energy_above_hull_meV_per_atom": 49, "magnetic_order": "ferromagnetic", "kind_of_order_is_decided_in_this_method": false}, "notes_on_the_results": {"notes": ["The remaining notes are on the crystal's structure and ground state.", "The magnetic order is undecided, since the lowest states are too close to rank with confidence. DFT often gives a metal weak moments that the real one lacks, so this one's may not be real."]}, "run_times": {"this_property": ["Our DFT code, r²SCAN single point with Bader charges (18 atoms, 192 k-points, spin-polarised): 2.3 min on 16 vCPUs (Intel Xeon)."]}}